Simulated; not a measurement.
{"formula": "EuCuSn2", "space_group": "Cmcm", "property": "phonon-limited electrical resistivity", "method": {"name": "Harmonic phonons and their coupling to each spin's electrons by linear response in PBEsol, without spin–orbit coupling, and then the Boltzmann equation with the spins held in the ground state's order, whose result our own script scales to the converged plasma energies", "program": "dft", "known_error": "It leaves out magnons and disorder of the spins, and in our tests it gave 0.24 to 0.79 times the measured resistivities of seven magnets that are ordered at 300 K, and Fe's current a polarisation of 21%, against 77% measured in a film (arXiv:2412.20531), but no crystal in those tests has f electrons among its bands."}, "notes": ["The mesh of phonons stands for a supercell 12 Å wide.", "The resistivity that is given without an axis is the inverse of the conductivity's mean over directions, any mean free path is a mean too, and each plasma energy a root mean square.", "Magnons and disorder of the spins are left out. They add to the resistivity and mix the two spins' currents, the more so the nearer the ordering temperature is, which isn't calculated here. PBEsol treats the f electrons of Eu as ordinary band electrons, which is wrong where they are nearly localised.", "A magnet's phonons are interpolated plainly, with no correction from the mesh for the Fermi surface, which can put λ a fifth or more off.", "These numbers are for spins that are held in order, which can itself make directions differ. If the real crystal orders only below 300 K, or not at all, then at 300 K its current isn't polarised, and any disordered moments may scatter more than the phonons do.", "It's in PBEsol since we don't run r²SCAN's linear response on magnets.", "The remaining notes are on the crystal's structure and ground state.", "r²SCAN puts Eu's filled 4f levels too high, which narrows the gap of a compound of divalent Eu or closes it, and its volume can be 5% too small.", "r²SCAN can choose the wrong magnetic order in a metal."], "caution": "The crystal's structure or ground state is in some doubt; see the notes after the results.", "structure": {"cell": {"a": 4.503, "b": 19.188, "c": 4.522}, "sites": [["Eu", "4c", 0, 0.108, 0.25], ["Cu", "4c", 0, 0.3249, 0.25], ["Sn", "4c", 0, 0.4567, 0.25], ["Sn", "4c", 0, 0.7491, 0.25]], "relaxed_in": "r²SCAN", "starting_structure": "a calculated one from the Materials Project"}, "values": {"resistivity_300K_microohm_cm": 42, "principal_resistivity_300K_microohm_cm": [31, 42, 70], "current_weighted_mean_free_path_300K_nm": 6.2, "size_of_the_currents_spin_polarisation_percent": 0, "carriers_by_spin": {"each": {"plasma_energy_eV": 2.1, "states_at_fermi_level_per_eV_per_atom": 0.28, "electron_phonon_coupling_lambda": 0.33, "transport_electron_phonon_coupling": 0.34}}}, "ground_state": {"method": "r²SCAN", "program": "dft", "energy_above_hull_meV_per_atom": 0, "magnetic_order": "antiferromagnetic"}, "notes_on_the_results": {"notes": ["The values aren't for the structure given, but for the one to which it relaxes again in PBEsol, where its volume is 3.9% smaller, its atoms move by up to 0.21 Å and its space group becomes P2_1/m. The moments within its atoms' spheres are 2% below the ground state's. Any axes are those of the new cell.", "The two spins conduct alike along every direction, so the current isn't polarised.", "Any mean free path isn't scaled to the converged plasma energies, and its convergence wasn't checked. With an eighth of the points on the mesh for the Fermi surface, the resistivity differs by up to 7%. For a spin that carries much of the current, the density of states on the mesh for the Fermi surface is 3% below the converged one, so λ is probably about as much too low. The phonons' own mesh wasn't refined. At q = (0, 0, 0.5), q = (0, 0.5, 0), q = (0.25, 0.25, 0), q = (0.25, −0.25, 0), q = (0.5, 0, −0.5) and q = (−0.25, 0.25, 0.5) in the reciprocal axes of the cell that it relaxes to, in another space group, where a distortion would double the magnetic cell, the phonons are merely interpolated, so an instability there could be missed.", "In PBEsol the crystal relaxed again into space group P2_1/m. So a difference from a value for the structure given may be partly the structure's.", "The remaining notes are on the crystal's structure and ground state.", "Spin–orbit coupling takes the ground state's density of states at the Fermi level from 0.46 to 0.66 per eV per atom. So large a change may come from a sharp peak, and is then unreliable."]}, "run_times": {"this_property": ["PBEsol single point (16 atoms, 30 k-points, spin-polarised): 34 s on 4 vCPUs (Intel Xeon).", "PBEsol single point (16 atoms, 240 k-points, spin-polarised): 56 s on 16 vCPUs (Intel Xeon).", "PBEsol relaxation (16 atoms, 96 k-points, spin-polarised, 7 steps): 27 s on 16 vCPUs (AMD EPYC).", "PBEsol DFPT electron–phonon coupling with its ground state and Boltzmann resistivity (16 atoms, 108 k-points, 4-point q-mesh, 2,048-point fine k- and q-mesh, spin-polarised): 13 h on 60 vCPUs (Intel Xeon).", "Together these used 753 vCPU-hours."]}}